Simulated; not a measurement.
{"formula": "CsCeMo2O8", "space_group": "P-3m1", "property": "orbital make-up of the electronic states", "method": {"name": "r²SCAN+U (U = 1 eV on Ce and 2.7 eV on Mo), with Löwdin's projections of the states", "program": "dft", "known_error": "We haven't tested it with a U on an f shell, and without a U another choice of orbitals often changes a share by 10 to 60% of itself, and typically moves a centre by 0.1 eV, or by 0.3 for an early metal's d and 0.7 for a metal's p."}, "notes": ["The DFT code projects the states on free atoms' orbitals, made orthogonal by Löwdin's method, and our own script averages over energy, so counts and shares are approximate.", "A shell's centre is the mean energy of the middle 80% of its filled states, over all its element's atoms, and its marks are the means around their 10% and 90% points. Its count includes its share of the bonds, so a formally empty shell has one too.", "What a shell has below the lowest energy that is counted, as in the 2s bands of N, O and F, is left out, so its count can be short.", "Energies are from the valence-band top, and states are counted down to −12 eV, or −17 for Cs 5p. A shell may have gaps between its marks, so its centre is a mean and needn't be a level. Weight in a distant band can pull a mark far out, and the centre too.", "The U lowers the filled states of the shell that it acts on and raises the empty ones, so these figures depend on its size.", "The shares of the highest filled and the lowest empty state are means over any states that are degenerate with them. Those within 0.3 eV can differ, since a flatter band nearby can outweigh that state.", "The rest of the states lies in shells that aren't named, such as most elements' outer s, or in no orbital, as between the atoms. Most metals' empty p shells aren't projected on, so their neighbours' counts and shares take in part of that weight.", "The empty d shell of Cs isn't projected on, so the other atoms' shares take in part of that weight.", "The d shell of Ce is wide enough to take in part of the neighbours' states, so its weight in the filled states can be too high.", "These states are calculated without spin–orbit coupling, which would split Ce 4f and Cs 5p.", "The remaining notes are on the crystal's structure and ground state.", "In our tests on UO₂, CeO₂ and CeF₃, the gap in r²SCAN+U was about 1 to 3 eV too narrow (against the measured gaps in Chen and Kaltsoyannis, J. Phys. Chem. C 126, 11426, 2022; Lukens et al., Chemical Science, 2023; and Itoh et al., Journal of Luminescence, 2009).", "r²SCAN+U can choose the wrong magnetic order, or give one to a crystal that really has none."], "caution": "The crystal's structure or ground state is in some doubt; see the notes after the results.", "values": {"filled_shells": {"Cs 5p": {"electrons_per_atom": 6.0, "centre_eV": -8.59, "lower_mark_eV": -8.7, "upper_mark_eV": -7.9}, "Ce 5d": {"electrons_per_atom": 1.0, "centre_eV": -5.43, "lower_mark_eV": -6.8, "upper_mark_eV": -3.8}, "Ce 4f": {"electrons_per_atom": 1.2, "centre_eV": -0.32, "lower_mark_eV": -4.1, "upper_mark_eV": 0.0}, "Mo 4d": {"electrons_per_atom": 3.4, "centre_eV": -6.21, "lower_mark_eV": -6.8, "upper_mark_eV": -5.8}, "O 2p": {"electrons_per_atom": 4.8, "centre_eV": -4.57, "lower_mark_eV": -6.5, "upper_mark_eV": -3.4}}, "shares_within_0.3_eV_of_the_valence_band_top_percent": {"Ce 4f": 100}, "shares_within_0.3_eV_of_the_conduction_band_bottom_percent": {"Mo 4d": 48, "O 2p": 25, "Ce 5d": 12, "Ce 4f": 9, "the rest": 5}, "shares_of_the_highest_filled_state_percent": {"Ce 4f": 100}, "shares_of_the_lowest_empty_state_percent": {"Mo 4d": 52, "O 2p": 22, "Ce 5d": 21, "the rest": 5}, "other_spins_edge_below_the_valence_band_top_eV": 3.21, "other_spins_edge_above_the_conduction_band_bottom_eV": 0.04, "top_and_bottom_have_opposite_spins": false}, "structure": {"cell": {"a": 6.131, "c": 8.32}, "sites": [["Cs", "1a", 0, 0, 0], ["Ce", "1b", 0, 0, 0.5], ["Mo", "2d", "1/3", "2/3", 0.2522], ["O", "2d", "1/3", "2/3", 0.0452], ["O", "6i", 0.1746, 0.8254, 0.3219]], "relaxed_in": "r²SCAN+U (U = 1 eV on Ce and 2.7 eV on Mo)", "starting_structure": "a calculated one from the Open Quantum Materials Database"}, "ground_state": {"method": "r²SCAN+U", "program": "dft", "energy_above_hull_meV_per_atom": 32, "magnetic_order": "ferromagnetic", "kind_of_order_is_decided_in_this_method": false}, "notes_on_the_results": {"notes": ["The highest energy at which Cs 5p holds most of the states is −8.52 eV, and the next band begins 1.65 eV above that.", "The remaining notes are on the crystal's structure and ground state.", "The crystal lies 32 meV per atom above another structure of this formula, one built by analogy with a form of CsNdMo₂O₈, in space group P2/c.", "The magnetic order is undecided, since the lowest states are too close to rank with confidence.", "The electrons with a U may settle in several states, and this is the lowest that a search found in this cell."]}, "run_times": {"this_property": ["r²SCAN+U single point with density of states (12 atoms, 75 k-points, 847-point k-mesh for the density of states, spin-polarised): 16 s on 16 vCPUs (AMD EPYC)."]}}